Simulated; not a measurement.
{"material": "amorphous SiO₂/largely crystalline HfO₂ with an oxide layer of 50% Ce and 50% Li", "family": "dipole layers between amorphous silica and largely crystalline hafnia", "design": {"dopant": "Li", "codopant": "Ce", "share": 50}, "added_cations_1e14_per_cm2": {"Ce": 3.63, "Li": 3.63}, "method": "Learned potentials made this structure. NEP89 quenched the two films, and PET-MAD relaxed them, and then, with every mass set to 25 u, melted the middle of the stack at 5000 K, held it at 3200 K for 4.5 ps, cooled it to 1400 K in 9 ps and then to 100 K, and relaxed it. r²SCAN at 500 eV (PAW, Γ point, dipole correction) then relaxed it for up to 12 steps, towards 0.12 eV/Å. Atoms tagged 0 stayed where the potentials put them, and those tagged 2 moved as one body. The undoped stacks' and crystalline oxides' values were calculated beforehand in the DFT code, with the same PAW files. A threshold shift is the vacuum step of a blank, which is the same stack with a layer of HfO₂, less this stack's.", "check_against_measurements": "This method missed its check: for six elements, differences between mean shifts were 0.32 V off, where 0.25 was allowed and predicting no change gives 0.44. That supports a large change's direction, and not its size. The other quantities are unchecked. No measured shift was compared for Ce. No measured shift was compared for Li.", "limits": "There is no silicon channel, gate metal or fixed charge, and the layer was put at the interface by hand. The potentials have no explicit long-range electrostatics. PET-MAD's energies favour large dipoles more than r²SCAN's do, so it probably exaggerates differences between layers. The slab's free faces can set its gap. The melt's height is fixed by an assumed volume for each oxide, which the added thickness mostly repeats.", "note": "This is one small glass. Its step scatters from glass to glass by 0.6 to 1.2 V, depending on the layer, so only the mean of many is a prediction. A state's shares are as the DFT code divides it among the atoms, and another division would give other shares.", "zero_of_the_shifts": "The blank only adds HfO₂ to HfO₂, which should shift nothing, yet its vacuum step lies 0.26 ± 0.05 V from that of the stack with no layer, for an unknown cause. So the zero of these shifts is unsure by about that much, and those from the blank were mostly more negative than the measured ones.", "threshold_shift_of_all_cells_V": {"mean": -0.729, "standard_error": 0.064, "cells": 121, "mean_from_the_stack_with_no_layer": -0.467}, "r2SCAN": {"vacuum_step_hafnia_less_silica_eV": -1.021, "slab_gap_eV": 1.533, "highest_filled_state_shares": {"O": 0.93, "Si": 0.03, "Hf": 0.0, "Ce": 0.02, "Li": 0.03}, "lowest_empty_state_shares": {"O": 0.04, "Si": 0.0, "Hf": 0.0, "Ce": 0.96, "Li": 0.0}, "threshold_shift_V": -0.504, "largest_force_left_eV_per_angstrom": 0.117, "dopants": {"Ce": {"effective_coordination_number": 4.44, "oxygen_bond_angstrom": 2.175, "share_of_its_oxygens_on_Si": 0.81, "share_of_its_oxygens_on_Hf": 0.12}, "Li": {"effective_coordination_number": 2.9, "oxygen_bond_angstrom": 1.915, "share_of_its_oxygens_on_Si": 0.64, "share_of_its_oxygens_on_Hf": 0.55}}, "Si_O_Si_bridges": 35, "oxygens_on_one_Si": 26, "O_O_bonds": 0}, "structure_from_the_learned_potentials": {"cell_angstrom": [10.5, 10.5, 29.0], "elements": "O Si Si O O O Si O O O O Si O Si Si O Si Si O O O Si Si O O O O O O O O O Si O O O Si Si O O O Si O O O O Si O Si O Si O O O O Si O O Si Si O O Si Si O O Si O Si O O O Hf O O Hf O O Hf O O O Hf Hf Hf O O Hf O O Hf O O Hf O O O Hf O O O O O O Hf Hf O O O O O O O O O O O Hf Hf O O O O O O Hf Hf O O Hf O O Hf Hf Hf O O O O Hf O Hf Hf Hf O Ce O O O O O Li O Ce O Li Li O O Ce Li Ce", "tags": "110111100111101011111011101101111001010000000011000001100111110010010000122122112221122122111222111111122111211212221221112122122211222221111221111111111111111111", "positions_angstrom": [[4.266, 2.978, 12.687], [1.848, 8.2, 9.641], [0.545, 3.571, 9.066], [2.319, 4.243, 14.373], [1.619, 2.392, 9.424], [6.342, 8.884, 13.1], [5.045, 5.89, 16.057], [4.433, 6.752, 5.479], [5.133, 9.379, 5.975], [8.812, 9.173, 10.627], [4.834, 5.49, 9.724], [2.454, 1.013, 16.385], [10.073, 1.626, 13.922], [8.955, 9.348, 7.115], [5.711, 9.892, 14.25], [5.259, 4.156, 5.535], [9.502, 7.745, 10.894], [1.027, 1.022, 13.633], [2.655, 9.459, 10.181], [10.373, 4.18, 10.38], [2.492, 4.733, 11.832], [8.358, 6.497, 8.369], [5.61, 8.183, 11.759], [0.716, 3.523, 16.561], [4.625, 4.372, 16.45], [4.256, 7.725, 7.916], [8.935, 6.633, 9.854], [1.823, 0.578, 14.974], [6.817, 6.023, 8.293], [8.529, 4.31, 12.948], [7.977, 7.906, 15.766], [6.902, 10.465, 15.168], [5.795, 0.161, 9.764], [9.848, 2.943, 8.092], [9.446, 10.3, 8.329], [4.166, 7.666, 12.178], [4.066, 5.213, 5.913], [5.237, 1.728, 12.308], [5.896, 3.523, 7.945], [5.955, 1.586, 6.02], [10.474, 4.151, 5.802], [6.244, 3.152, 6.399], [1.408, 8.662, 8.152], [2.59, 8.597, 5.912], [10.284, 9.016, 6.19], [8.441, 7.936, 7.689], [9.232, 6.929, 16.142], [9.836, 1.144, 10.574], [6.064, 0.06, 6.633], [7.864, 3.404, 6.213], [1.165, 8.214, 6.619], [2.559, 4.74, 5.465], [1.379, 4.453, 7.968], [7.362, 0.698, 9.82], [4.859, 1.143, 10.744], [1.242, 4.994, 6.417], [0.971, 6.608, 6.448], [2.613, 6.741, 9.619], [2.763, 3.634, 12.924], [8.886, 0.078, 9.836], [5.712, 9.185, 10.441], [7.08, 4.109, 10.135], [9.262, 3.897, 6.877], [3.867, 6.323, 8.706], [1.109, 10.367, 12.522], [5.434, 0.229, 8.133], [4.122, 8.143, 6.318], [0.601, 7.812, 10.59], [6.134, 4.733, 9.006], [9.126, 5.378, 7.519], [7.634, 10.082, 6.476], [3.843, 5.244, 7.512], [9.136, 5.16, 19.383], [5.615, 7.753, 21.718], [5.614, 10.476, 21.525], [2.32, 10.256, 19.115], [9.114, 7.752, 21.717], [7.366, 5.266, 23.479], [2.478, 4.544, 16.349], [3.596, 6.632, 15.812], [9.117, 10.476, 21.525], [0.364, 2.826, 23.529], [9.114, 3.974, 23.106], [1.983, 5.182, 19.442], [10.214, 2.474, 18.047], [3.863, 5.267, 23.48], [9.112, 2.502, 21.717], [4.173, 8.54, 17.11], [3.864, 8.075, 23.532], [7.364, 2.825, 23.535], [9.315, 10.285, 19.481], [4.078, 9.184, 19.259], [4.668, 9.01, 15.164], [9.116, 9.223, 23.108], [0.365, 8.075, 23.531], [0.365, 0.017, 23.482], [2.227, 8.623, 17.711], [4.523, 2.71, 17.901], [8.546, 3.402, 18.849], [3.207, 2.432, 16.258], [1.668, 5.994, 17.629], [6.131, 9.273, 17.761], [8.988, 8.712, 18.257], [0.363, 5.267, 23.48], [2.115, 3.973, 23.106], [7.789, 9.678, 16.765], [5.735, 3.942, 18.859], [9.284, 6.158, 17.606], [7.364, 0.016, 23.482], [1.367, 1.006, 17.611], [5.449, 6.69, 17.468], [9.116, 5.226, 21.522], [3.911, 1.328, 19.633], [2.115, 10.475, 21.525], [5.615, 5.227, 21.523], [5.615, 2.502, 21.719], [7.435, 0.616, 19.945], [5.615, 3.973, 23.106], [7.364, 6.638, 22.006], [0.377, 3.97, 19.344], [8.726, 2.89, 16.353], [0.323, 6.496, 19.864], [2.115, 2.501, 21.717], [6.624, 6.912, 11.59], [3.864, 2.826, 23.532], [3.864, 1.386, 22.008], [5.612, 5.766, 19.331], [7.365, 8.074, 23.533], [2.114, 5.226, 21.523], [2.115, 9.222, 23.107], [0.174, 1.29, 19.806], [3.766, 6.282, 19.885], [0.364, 6.637, 22.005], [5.615, 9.223, 23.108], [0.363, 1.387, 22.006], [2.114, 7.753, 21.715], [3.864, 0.017, 23.483], [0.05, 7.845, 16.158], [2.892, 3.821, 18.388], [0.458, 7.726, 18.111], [6.036, 5.956, 14.815], [7.364, 1.387, 22.008], [3.864, 6.638, 22.005], [5.599, 0.085, 19.302], [0.636, 9.23, 19.553], [1.804, 0.828, 10.747], [9.217, 5.796, 14.995], [8.942, 0.725, 17.689], [7.437, 6.326, 19.886], [9.365, 7.234, 12.394], [1.832, 2.236, 12.767], [7.503, 2.357, 17.746], [4.921, 0.542, 13.389], [9.703, 3.583, 14.835], [3.587, 0.087, 17.101], [0.949, 5.493, 11.237], [3.732, 7.639, 14.025], [5.958, 1.392, 17.81], [6.791, 2.1, 12.302], [8.453, 3.01, 11.287], [3.783, 5.98, 11.439], [7.641, 6.463, 13.413]]}, "structure_after_r2SCAN": {"cell_angstrom": [10.5, 10.5, 29.0], "elements": "O Si Si O O O Si O O O O Si O Si Si O Si Si O O O Si Si O O O O O O O O O Si O O O Si Si O O O Si O O O O Si O Si O Si O O O O Si O O Si Si O O Si Si O O Si O Si O O O Hf O O Hf O O Hf O O O Hf Hf Hf O O Hf O O Hf O O Hf O O O Hf O O O O O O Hf Hf O O O O O O O O O O O Hf Hf O O O O O O Hf Hf O O Hf O O Hf Hf Hf O O O O Hf O Hf Hf Hf O Ce O O O O O Li O Ce O Li Li O O Ce Li Ce", "tags": "110111100111101011111011101101111001010000000011000001100111110010010000122122112221122122111222111111122111211212221221112122122211222221111221111111111111111111", "positions_angstrom": [[4.428, 3.124, 12.715], [1.898, 8.225, 9.619], [0.545, 3.571, 9.066], [2.256, 4.238, 14.248], [1.637, 2.4, 9.412], [6.394, 8.974, 13.055], [5.095, 6.091, 15.939], [4.433, 6.752, 5.479], [5.133, 9.379, 5.975], [8.79, 9.216, 10.598], [4.836, 5.494, 9.719], [2.544, 1.286, 16.284], [10.182, 2.029, 13.514], [8.955, 9.348, 7.115], [5.778, 9.998, 14.198], [5.259, 4.156, 5.535], [9.536, 7.811, 10.854], [1.085, 1.243, 13.485], [2.751, 9.475, 10.121], [10.449, 4.222, 10.392], [2.675, 4.812, 11.741], [8.358, 6.497, 8.369], [5.623, 8.278, 11.736], [0.825, 3.84, 16.51], [4.777, 4.56, 16.364], [4.256, 7.725, 7.916], [8.988, 6.663, 9.84], [1.763, 0.915, 14.917], [6.817, 6.023, 8.293], [8.577, 4.469, 12.929], [8.05, 8.121, 15.718], [6.972, 10.605, 15.082], [5.811, 0.243, 9.751], [9.848, 2.943, 8.092], [9.446, 10.3, 8.329], [4.175, 7.776, 12.149], [4.066, 5.213, 5.913], [5.31, 1.821, 12.286], [5.896, 3.523, 7.945], [5.955, 1.586, 6.02], [10.474, 4.151, 5.802], [6.244, 3.152, 6.399], [1.408, 8.662, 8.152], [2.59, 8.597, 5.912], [10.284, 9.016, 6.19], [8.441, 7.936, 7.689], [9.338, 7.19, 16.053], [9.841, 1.181, 10.532], [6.064, 0.06, 6.633], [7.864, 3.404, 6.213], [1.165, 8.214, 6.619], [2.559, 4.74, 5.465], [1.379, 4.453, 7.968], [7.373, 0.768, 9.774], [4.924, 1.267, 10.722], [1.242, 4.994, 6.417], [0.971, 6.608, 6.448], [2.577, 6.727, 9.586], [2.877, 3.695, 12.83], [8.869, 0.12, 9.814], [5.723, 9.279, 10.432], [7.095, 4.116, 10.133], [9.262, 3.897, 6.877], [3.867, 6.323, 8.706], [1.108, 10.458, 12.518], [5.434, 0.229, 8.133], [4.122, 8.143, 6.318], [0.633, 7.949, 10.569], [6.134, 4.733, 9.006], [9.126, 5.378, 7.519], [7.634, 10.082, 6.476], [3.843, 5.244, 7.512], [9.245, 5.43, 19.289], [5.73, 8.039, 21.619], [5.729, 10.763, 21.426], [2.377, 10.567, 19.076], [9.229, 8.039, 21.618], [7.481, 5.553, 23.381], [2.614, 4.773, 16.218], [3.603, 6.616, 15.524], [9.232, 10.762, 21.426], [0.479, 3.112, 23.431], [9.229, 4.26, 23.008], [2.097, 5.444, 19.333], [10.323, 2.759, 17.942], [3.978, 5.554, 23.381], [9.228, 2.788, 21.618], [4.28, 8.863, 17.115], [3.979, 8.362, 23.433], [7.479, 3.111, 23.436], [9.425, 10.557, 19.391], [4.161, 9.516, 19.181], [4.745, 9.124, 15.124], [9.231, 9.509, 23.009], [0.48, 8.361, 23.432], [0.48, 0.304, 23.383], [2.329, 8.931, 17.626], [4.626, 2.968, 17.814], [8.636, 3.703, 18.673], [3.306, 2.693, 16.154], [1.811, 6.275, 17.535], [6.239, 9.53, 17.733], [9.083, 8.965, 18.198], [0.478, 5.554, 23.381], [2.23, 4.259, 23.007], [7.895, 9.903, 16.706], [5.797, 4.224, 18.797], [9.419, 6.423, 17.509], [7.479, 0.302, 23.383], [1.489, 1.281, 17.533], [5.407, 6.946, 17.338], [9.231, 5.513, 21.423], [4.021, 1.624, 19.546], [2.23, 10.762, 21.426], [5.73, 5.513, 21.425], [5.73, 2.788, 21.62], [7.555, 0.916, 19.854], [5.73, 4.26, 23.008], [7.479, 6.924, 21.907], [0.475, 4.242, 19.253], [8.96, 3.057, 16.19], [0.437, 6.77, 19.76], [2.23, 2.788, 21.618], [6.599, 6.984, 11.546], [3.98, 3.112, 23.434], [3.979, 1.673, 21.909], [5.706, 6.043, 19.242], [7.48, 8.361, 23.435], [2.229, 5.513, 21.424], [2.23, 9.509, 23.008], [0.312, 1.544, 19.711], [3.869, 6.569, 19.793], [0.479, 6.923, 21.906], [5.73, 9.51, 23.009], [0.478, 1.673, 21.908], [2.229, 8.04, 21.616], [3.979, 0.303, 23.384], [0.129, 8.147, 16.063], [2.992, 4.085, 18.271], [0.587, 7.996, 18.016], [6.164, 6.147, 14.771], [7.479, 1.674, 21.909], [3.979, 6.924, 21.907], [5.721, 0.393, 19.228], [0.735, 9.491, 19.473], [1.73, 0.77, 10.653], [9.35, 6.054, 14.91], [9.039, 0.966, 17.598], [7.539, 6.591, 19.773], [9.431, 7.368, 12.374], [2.068, 2.245, 12.553], [7.642, 2.611, 17.542], [4.949, 0.624, 13.339], [9.947, 3.889, 14.726], [3.719, 0.368, 16.926], [1.255, 5.57, 10.947], [3.659, 7.835, 13.964], [6.078, 1.662, 17.715], [6.882, 2.131, 12.305], [8.535, 3.094, 11.349], [4.106, 5.97, 11.54], [7.708, 6.624, 13.362]]}, "run_times": ["melt and quench of 2 cells with the learned potential PET-MAD, 64 runs (162 atoms): 2,129 to 5,358 s each on 4 vCPUs (AMD EPYC, Intel Xeon).", "r²SCAN relaxation, 128 runs (162 atoms): 332 to 5,263 s each on 16 vCPUs (AMD EPYC, Intel Xeon).", "HSE06 single point, 4 runs (162 atoms): 456 to 1,578 s each on 16 vCPUs (AMD EPYC, Intel Xeon)."]}